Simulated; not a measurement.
{"step": "cyclo[CH2CHCHCHCHCH]* → C6H6* + H*", "abbreviations": {"C6H6": "benzene, C6H6"}, "face": "Ir(211)", "about": "Part of a network of reactions for the thermal atomic layer deposition of Ir on itself. The slab was cut from the crystal at rev-vdW-DF2's lattice (a = 3.859 Å), and is 8.5 Å thick, with its lowest 50% of atoms held. It has (111) terraces three atoms wide, between (100) steps. In rev-vdW-DF2's tests of this slab with Cl, CO and an adatom, a finer k-mesh than the energies' moved an energy of adsorption by up to 0.008 eV (0.4%), a wider cell (where the site was the same) by 0.009 eV (0.5%), and more held layers by 0.02 eV (1.2%), where the percentages are of those energies' mean size.", "method": "Plane-wave PAW DFT in our DFT code. rev-vdW-DF2 made the structures and vibrations, from starts that learned potentials proposed, and r²SCAN+rVV10, optB88-vdW and RPBE are single points on those structures. optB88-vdW is close kin to rev-vdW-DF2, so their agreement shows little, and RPBE has no dispersion, so it binds large fragments too weakly. A star marks what is adsorbed. Each fragment is alone in its cell on a clean face, where a film that grows is crowded and rough. Energies are electronic, with no zero-point energy unless they say so. The slab is Ir72, with its lowest 36 atoms held, in a cell of 1.09 nm² by 25 Å, with a dipole correction. Its k-mesh is 2×2 shifted for structures and 3×3 shifted for energies, which are extrapolated from a Gaussian smearing of 0.2 eV. Each energy had a search for lower electronic states. rev-vdW-DF2's also tested for a magnet, and the other methods have spin only where it found one. Wavenumbers are with the slab held still, so by the reduced mass the stretch of a bond to one of its atoms is too low, by up to about half where that atom is much the lighter. Reactants and products are each at their lowest found, and apart, from runs that aren't among those timed here. Atoms count as bonded within 1.22 times the sum of their covalent radii plus 0.1 Å, and hollows of different stacking aren't told apart.", "search": "The learned potential PET-MAD began 18 scans and 40 guesses with the bonds half made, and refined the lowest, which it also tried at 24 other places. Another learned potential climbed from 32 copies of the lowest tops. DFT tried 3 of the lowest paths, and a lower one may exist. Moves between sites and conformers are taken to be faster than the step. One calculator jumped between all these structures, which is the likely cause of any warning on its trajectory's energy.", "known_errors": ["Against 15 barriers of small molecules on Ru, Rh, Ir and NiAl, derived from measurements (three are those of functionals that match molecular beams, one of them RPBE), the mean absolute error was 0.41 eV (46% of the mean size) in rev-vdW-DF2, 0.50 (55%) in r²SCAN+rVV10, 0.35 (39%) in optB88-vdW and 0.16 (18%) in RPBE. On average rev-vdW-DF2 put the 7 from the gas 0.56 eV (77%) too low, the 5 splittings on the surface 0.29 eV (31%) too low and the 3 recombinations 0.28 eV (22%) too high. In rev-vdW-DF2, 29 differences between them of over 0.2 eV (0.87 on average) were 58% off, and 86% had the right sign. So rev-vdW-DF2 missed our pass mark (0.2 eV and 25%, with differences under 50% off and 85% right in sign). RPBE met it. Trends between faces are barely tested. No measured case had a halogen, a precursor or a large ligand, or was on Mo or a silicide.", "A random 162 steps were searched again on PET-MAD alone, about three times as hard and from another seed. In rev-vdW-DF2 its top was over 0.1 eV lower (about 14% of a typical barrier) in 24, and that much higher in 11. Only 10 of the lower ones were converged saddles that lead to the products, and those were at most 0.5 eV lower.", "As a test of the program alone, VASP made r²SCAN+rVV10 single points on the same structures for 1099 steps of smaller fragments without spin. Its barriers differed from our DFT code's by a mean 0.004 eV (0.6% of their mean size), and by at most 0.03."], "outcome": "The top is a saddle that was converged on DFT's forces, with a negative curvature along its mode. DFT relaxations from its two sides gave the structures before and after it. Those could stop at 0.05 eV/Å, so either may be a shelf and no true minimum.", "top_above_the_reactants_eV": {"rev-vdW-DF2": 0.67, "r²SCAN+rVV10": 0.69, "optB88-vdW": 0.69, "RPBE": 0.7, "range": "0.03 eV, 4% of their mean size (0.02 eV without RPBE)"}, "reaction_energy_eV": {"rev-vdW-DF2": -0.47, "r²SCAN+rVV10": -0.59, "optB88-vdW": -0.4, "RPBE": -0.36, "range": "0.23 eV, 51% of their mean size (0.19 eV without RPBE)", "signs": "agree"}, "rates": {"about": "By transition-state theory, at kT/h over the highest in free energy of the top and the two sides, with no tunnelling, diffusion or count of equivalent paths. Where two fragments meet, a constant is per site, and is to be multiplied by both coverages. The adsorbate's atoms vibrate harmonically on a rigid slab, with imaginary modes and those under 50 cm⁻¹ raised to that, which understates the entropy of what is loosely bound.", "°C": [200, 300, 400], "forward": {"rev-vdW-DF2_zero_point_change_to_the_top_eV": -0.16, "rev-vdW-DF2_prefactor_over_the_top_at_300_°C_per_s": "3.4e+13", "log10_rate_constant_per_s": {"rev-vdW-DF2": [8.0, 9.0, 9.8], "r²SCAN+rVV10": [7.8, 8.9, 9.7], "optB88-vdW": [7.9, 8.9, 9.7], "RPBE": [7.7, 8.8, 9.6], "range": [0.3, 0.2, 0.2], "range_without_RPBE": [0.2, 0.1, 0.1]}}, "backward": {"rev-vdW-DF2_zero_point_change_to_the_top_eV": -0.04, "rev-vdW-DF2_prefactor_over_the_top_at_300_°C_per_s": "2.2e+13", "log10_rate_constant_per_s": {"rev-vdW-DF2": [1.5, 3.6, 5.1], "r²SCAN+rVV10": [0.0, 2.4, 4.1], "optB88-vdW": [2.1, 4.1, 5.6], "RPBE": [2.4, 4.4, 5.7], "range": [2.4, 2.0, 1.6], "range_without_RPBE": [2.1, 1.7, 1.5]}}}, "in_rev-vdW-DF2": {"apart": {"cyclo[CH2CHCHCHCHCH]*": "C to 1 Ir (×5)", "C6H6*": "C to 1 Ir (×6)", "H*": "H to 2 Ir"}, "along_the_path": {"before": {"eV_against_the_top_on_the_structures_mesh": -0.59, "parting_C7–H9_Å": 1.11, "bonded": "C to 1 Ir (×4)"}, "top": {"eV_against_the_top_on_the_structures_mesh": 0.0, "parting_C7–H9_Å": 1.59, "bonded": "C to 1 Ir (×4); H to 1 Ir"}, "after": {"eV_against_the_top_on_the_structures_mesh": -0.36, "parting_C7–H9_Å": 2.6, "bonded": "C to 1 Ir (×4); H to 1 Ir"}}, "at_the_top": {"bonds_to_the_slab_Å": {"C3–Ir(s)": [2.15], "C5–Ir(s)": [2.22], "H9–Ir(s)": [1.69], "C10–Ir(s)": [2.22], "C12–Ir(s)": [2.15]}, "own_bonds_Å": {"C1–C3": 1.43, "C3–C5": 1.45, "C5–C7": 1.45, "C7–C10": 1.45, "C1–C12": 1.42, "C10–C12": 1.45}, "bader_charge_e": 0.02, "bader_charges_e": {"C1": -0.03, "C3": -0.08, "C5": -0.08, "C7": -0.01, "C10": -0.08, "C12": -0.08}, "work_function_eV": {"clean": 5.53, "with_it": 4.38}, "d_band_centre_of_the_bonded_atoms_when_clean_eV": -2.03, "largest_move_of_a_slab_atom_Å": 0.12, "wavenumbers_cm-1": "807i 63 113 149 203 283 336 458 475 550 559 623 707 774 818 823 865 873 893 900 938 960 987 1100 1107 1130 1301 1309 1376 1381 1415 1441 1609 3025 3071 3076 3086 3093 3094", "structure_Å": "C1 0.00 0.00 1.98; H2 0.68 0.85 1.89; C3 0.55 -1.31 2.10; H4 1.60 -1.42 2.38; C5 -0.36 -2.44 2.16; H6 0.03 -3.40 2.50; C7 -1.79 -2.23 2.25; H8 -2.38 -2.96 2.82; H9 -2.40 -2.98 0.99; C10 -2.31 -0.87 2.16; H11 -3.33 -0.70 2.49; C12 -1.39 0.25 2.12; H13 -1.73 1.26 2.39; Ir(s) 0.26 -1.98 0.08; Ir(s) -2.25 -2.78 -0.68; Ir(s) -1.97 -0.17 0.09"}}, "run_times": ["a search for a fragment's poses with the learned potential PET-MAD (85 atoms): 661 s on 16 vCPUs (AMD EPYC).", "a search for a step's saddles with the learned potential PET-MAD (85 atoms): 893 s on 16 vCPUs (Intel Xeon).", "rev-vdW-DF2 search for a saddle and its ends in our DFT code, with the learned potential PET-MAD choosing the steps, 2 runs (85 atoms): 524 to 894 s each on 16 vCPUs (AMD EPYC, Intel Xeon).", "rev-vdW-DF2 relaxation of a slab in our DFT code (72 atoms): 37 s on 16 vCPUs (AMD EPYC).", "rev-vdW-DF2 single point on a slab in our DFT code, with a search for lower electronic states, 3 runs (72 to 85 atoms): 23 to 455 s each on 16 vCPUs (AMD EPYC, Intel Xeon).", "r²SCAN+rVV10 single point on a slab in our DFT code, with a search for lower electronic states, 2 runs (72 to 85 atoms): 120 to 286 s each on 16 vCPUs (AMD EPYC, Intel Xeon).", "optB88-vdW single point on a slab in our DFT code, with a search for lower electronic states, 2 runs (72 to 85 atoms): 48 to 77 s each on 16 vCPUs (AMD EPYC, Intel Xeon).", "RPBE single point on a slab in our DFT code, with a search for lower electronic states, 2 runs (72 to 85 atoms): 37 to 65 s each on 16 vCPUs (AMD EPYC, Intel Xeon).", "searches for saddles and their ends with a learned potential, and not DFT (85 atoms): 17 s on one shared H100.", "rev-vdW-DF2 force constants of an adsorbate by finite differences in our DFT code, 3 runs (85 atoms): 503 to 616 s each on 16 vCPUs (AMD EPYC)."]}